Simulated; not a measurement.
{"formula": "Au7P10I", "space_group": "P-31m", "property": "Seebeck coefficient against doping and temperature", "of": {"carriers": "electrons"}, "method": {"name": "Boltzmann equation at a constant relaxation time, on r²SCAN's bands with spin–orbit coupling", "program": "The DFT code and BoltzTraP2 26.3.1", "known_error": "In our tests on 18 doped crystals with gaps under 1 eV in r²SCAN, it missed 76 measured coefficients by 24 μV/K in the median, and nine in ten by under 100. Our checks add no k-points between the lines that a note describes, so a value can occasionally be off by several times what they show, above all where many bands cross near an edge, as in a supercell."}, "notes": ["The undoped values hang on the gap, and the coefficient above all on the assumption that electrons and holes have the same relaxation time. At 300 K they hold only for a perfect crystal, since a real one's defects can outnumber so few carriers.", "Each mass is that of one parabolic band with as many electrons and the same conductivity or Seebeck coefficient. Those are of the electrons alone, and count the undoped crystal's own among them.", "The values without an axis are for grains of all orientations side by side.", "While one sign of carrier conducts, the coefficient depends on how the relaxation time changes with energy, and not on its length. The second set of values has scattering in proportion to the density of states, which in doped crystals missed measurements by more, nearly always falling short, and sometimes had the wrong sign.", "Doping only moves the Fermi level in the static crystal's bands, which is crude at 10²¹ per cm³. Phonon drag and polarons are left out, and whether the crystal can be so doped or so heated isn't calculated.", "The remaining notes are on the crystal's structure and ground state.", "With spin–orbit coupling a gap in r²SCAN is usually too narrow, so it needn't be nearer the real one than the gap without."], "caution": "Some of these results are doubtful; see the notes after them.", "values": {"net_doping_per_cm3": [1e+18, 1e+19, 1e+20, 1e+21], "seebeck_coefficient_microvolt_per_K": {"300 K": [-397, -203, -56, null], "600 K": [-412, -283, -118, null], "900 K": [-196, -295, -174, null]}, "seebeck_coefficient_with_scattering_by_density_of_states_microvolt_per_K": {"300 K": [-366, -176, -34, null], "600 K": [-426, -243, -64, null], "900 K": [-330, -269, -96, null]}, "seebeck_coefficient_by_axis_microvolt_per_K": {"a": {"300 K": [-402, -208, -57, null], "600 K": [-372, -288, -123, null], "900 K": [-90, -272, -181, null]}, "c": {"300 K": [-391, -199, -55, null], "600 K": [-459, -279, -113, null], "900 K": [-373, -323, -165, null]}}, "conductivity_over_relaxation_time_1e18_per_ohm_m_s": {"300 K": [0.067, 0.68, 7.0, null], "600 K": [0.08, 0.69, 6.9, null], "900 K": [0.4, 0.81, 6.7, null]}, "conductivity_over_relaxation_time_by_axis_1e18_per_ohm_m_s": {"a": {"300 K": [0.05, 0.52, 5.6, null], "600 K": [0.065, 0.54, 5.6, null], "900 K": [0.37, 0.67, 5.5, null]}, "c": {"300 K": [0.1, 1.0, 9.8, null], "600 K": [0.11, 0.99, 9.5, null], "900 K": [0.45, 1.1, 9.0, null]}}, "undoped_seebeck_coefficient_microvolt_per_K": {"300 K": -190, "600 K": -159, "900 K": -162}, "undoped_seebeck_coefficient_with_scattering_by_density_of_states_microvolt_per_K": {"300 K": -930, "600 K": -491, "900 K": -336}, "undoped_seebeck_coefficient_by_axis_microvolt_per_K": {"a": {"300 K": 175, "600 K": 27, "900 K": -44}, "c": {"300 K": -922, "600 K": -508, "900 K": -375}}, "undoped_conductivity_over_relaxation_time_1e18_per_ohm_m_s": {"300 K": 5.6e-05, "600 K": 0.036, "900 K": 0.38}, "undoped_conductivity_over_relaxation_time_by_axis_1e18_per_ohm_m_s": {"a": {"300 K": 5.6e-05, "600 K": 0.035, "900 K": 0.36}, "c": {"300 K": 5.5e-05, "600 K": 0.037, "900 K": 0.4}}, "undoped_carriers_of_each_sign_per_cm3": {"300 K": 530000000000000.0, "600 K": 3.6e+17, "900 K": 4.1e+18}, "fermi_level_above_the_conduction_band_bottom_eV": {"300 K": [-0.05, 0.02, 0.17, null], "600 K": [-0.15, -0.03, 0.16, null], "900 K": [-0.17, -0.09, 0.13, null]}, "conductivity_mass_in_electron_masses": {"300 K": [0.42, 0.42, 0.4, null], "600 K": [0.41, 0.41, 0.41, null], "900 K": [0.41, 0.41, 0.42, null]}, "seebeck_mass_in_electron_masses": {"300 K": [0.47, 0.46, 0.41, null], "600 K": [0.45, 0.45, 0.48, null], "900 K": [0.49, 0.49, 0.55, null]}, "highest_power_factor_over_relaxation_time_1e10_W_per_m_K2_s": {"300 K": 5.9, "600 K": 19, "900 K": 31}, "doping_at_that_power_factor_per_cm3": {"300 K": 6e+20, "600 K": 5e+20, "900 K": 5e+20}, "seebeck_coefficient_at_that_power_factor_microvolt_per_K": {"300 K": -40, "600 K": -75, "900 K": -103}, "with_a_coefficient_of_at_least_100_microvolt_per_K": {"highest_power_factor_over_relaxation_time_1e10_W_per_m_K2_s": {"300 K": 3.1, "600 K": 11}, "doping_at_that_power_factor_per_cm3": {"300 K": 2e+19, "600 K": 2e+20}, "seebeck_coefficient_at_that_power_factor_microvolt_per_K": {"300 K": -144, "600 K": -100}}, "gap_of_these_bands_eV": 0.57}, "structure": {"cell": {"a": 6.236, "c": 11.148}, "sites": [["Au", "2c", "1/3", "2/3", 0], ["Au", "2e", 0, 0, 0.2782], ["Au", "3g", 0.5, 0, 0.5], ["P", "4h", "1/3", "2/3", 0.2079], ["P", "6k", 0.375, 0, 0.301], ["I", "1a", 0, 0, 0]], "relaxed_in": "r²SCAN", "starting_structure": "a measured one from the Crystallography Open Database"}, "ground_state": {"method": "r²SCAN", "program": "dft", "energy_above_hull_meV_per_atom": 0, "magnetic_order": "none"}, "notes_on_the_results": {"notes": ["The undoped crystal's own electrons and holes change the coefficient by 10 μV/K or more up to 10¹⁸ per cm³ at 600 K and up to 10¹⁹ at 900 K, and the second set's often at heavier doping and lower temperature too. Those values hang on the gap, and on giving electrons and holes the same relaxation time. r²SCAN usually makes a gap too narrow. HSE06 gives these bands a gap of 0.83 eV.", "The bands have a gap of 0.57 eV, against a gap of 0.68 eV without spin–orbit coupling.", "Within 0.3 eV of their bottom, the conduction bands have minima at Γ (one valley) and at M (3 valleys, 0.29 eV higher). Valleys with a barrier of under 15 meV between them count as one. Where two bands cross, the interpolation can make the crossing look like a valley.", "The sums count the calculated bands' states within 1.2 eV of the band edges, with BoltzTraP2's limit on the Fermi function's argument (fd._FD_XMAX) set to 60. For the second set, our script finds the mean squared velocity at each energy in bins of 0.005 meV, on up to eight randomly shifted k-meshes.", "BoltzTraP2 interpolated the bands from 234 k-points that symmetry leaves distinct, and misses further points near the edges by about 1 meV. The crystal's lattice planes lie up to 11.1 Å apart, so each k-point near a band edge was put on a line of 16 across the zone, at right angles to those planes. As a check, the sums were repeated with lines of half as many, and with a Fourier series that is smoother from one line to the next, each time with other random shifts. That changes the given tables of Seebeck coefficients and conductivities by 1% or less, with a coefficient's size taken as at least 86 μV/K and at most 500.", "A null Seebeck coefficient at one doping is where the Fermi level would lie over 0.5 eV beyond the gap, which wasn't calculated.", "The highest power factor is sought among the dopings of 10¹⁷ to 10²¹ per cm³ that give the coefficient the carriers' own sign, and leave the Fermi level within 0.5 eV of the gap. At 300 and 600 K its coefficient is under 100 μV/K in size, so the carriers' own conduction of heat would leave a poor thermoelectric.", "The remaining notes are on the crystal's structure and ground state.", "In our tests on compounds of Rh, Ir, Pd, Pt or Au with oxygen or a halogen, so narrow a gap in r²SCAN was typically 45 to 65% narrower than HSE06's, which may itself be too wide."]}, "run_times": {"this_property": ["r²SCAN+SOC single point with band energies, 3 runs (18 atoms, 75 k-points): from 33 s (bands at 24 k-points) to 38 s (bands at 63 k-points) on 16 vCPUs (Intel Xeon), summing to 1.8 min.", "r²SCAN+SOC single point with band energies (18 atoms, 75 k-points, bands at 143 k-points): 2.9 min on 16 vCPUs (Intel Xeon).", "BoltzTraP2, band interpolation and Boltzmann transport, 3 runs (18 atoms, 12 bands): from 14 s to 24 s (both of those: 234 irreducible k-points) on 4 vCPUs (AMD EPYC), summing to 54 s.", "BoltzTraP2, band interpolation and search for valleys (18 atoms, 12 bands, 97 irreducible k-points): 2 s on 4 vCPUs (Intel Xeon).", "Together these used 78 vCPU-minutes."]}}